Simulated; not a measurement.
{"material": "amorphous Nd₀.₇Ca₀.₃O₁.₃₅ on GaN", "family": "amorphous insulators on GaN and silicon carbide", "design": {"channel": "GaN", "host": "Nd", "guest": "Ca", "share": 0.3, "nitrogen": 0}, "what": "one periodic stack of amorphous Nd₀.₇Ca₀.₃O₁.₃₅ and GaN(0001), with two interfaces", "formula": "Ca13Ga120Nd30H18N120O67", "method": "Quenched from the melt with the learned potential PET-MAD, and partly relaxed in r²SCAN (our DFT code) with the channel's inner planes held. The barriers use this stack's line-up, HSE06 edges for the channel, and dielectric-dependent PBE0 edges for the vibrating glass. The channel is two mirrored halves, whose backs are capped with hydrogen and face each other across a gap.", "check_against_measurements": {"summary": "Barriers for holes were compared with 18 photoemission values from three groups, mostly of simple oxides on GaN. A change of insulator within one group's values was 0.63 eV off, against 1.03 eV for predicting no change, but among the metal oxides alone it was hardly better than predicting no change. Barriers for electrons failed the same check (1.6 eV off, no better than no change), and oxynitrides, the interface's own dipole and the other properties are unchecked.", "properties": {"barrier for holes": {"bar": "missed, with an error in a change of 0.63 eV, where 0.5 was allowed and predicting no change gives 1.03", "least_change_taken_as_resolved": "0.65 eV"}}, "failed": {"barrier for electrons": "an error in a change of 1.63 eV, against a bar of 0.50 and 1.60 for predicting no change"}}, "known_limit": "Against 12 measured cases on GaN and SiC, ten of this method's conduction edges were within about 0.8 eV, as often high as low. MgO's was about 3 eV too low, and that of an oxide of Al and Ti 1.5 eV too high. So a change in the barrier for electrons between insulators was no better than predicting none. Where our DFT code holds a lanthanide's 4f shell in the core, it uses pslibrary's PAW files with an added f projector. That projector was set by agreement with VASP, so a repeat in VASP isn't wholly independent.", "caveats": ["The learned potential treated Nd as La. DFT has Nd with its 4f shell in the core, so the edges leave out any 4f levels.", "By our own rule, a cell is partly crystallised if its cations' strongest Bragg peak is over half a perfect crystal's. Glassy ones have 0.15 to 0.4 of it, and some lie between.", "The hybrid's gaps of these glasses can miss those of real films by about 2 eV either way. Silica's is 9.9 eV against a measured 8.9 (Afanas'ev and Stesmans, 2000), and MgO's barriers on GaN are 2.3 eV for holes and 0.1 for electrons, against a measured 1.2 and 2.8 (Supardan and colleagues, 2019)."], "quench_ps": 13.8, "partly_crystallised": false, "strongest_bragg_peak_of_the_cations": 0.35, "barriers_ev": {"electrons": 2.521, "holes": -0.716}, "r2scan_gap_at_one_k_point_ev": 0.855, "largest_force_left_ev_angstrom": 0.182, "structure_from_learned_potential": {"lattice_angstrom": [[9.567, 5.524, 0.0], [-9.567, 5.524, 0.0], [0.0, 0.0, 49.494]], "sites_fractional": [["Ga", 0.0023, 0.5025, 0.5681], ["Ga", 0.1674, 0.834, 0.5598], ["Ga", 0.0009, 0.002, 0.568], ["Ga", 0.1623, 0.3284, 0.5694], ["Ga", 0.3377, 0.6691, 0.5704], ["Ga", 0.3316, 0.1662, 0.5702], ["Ga", 0.5002, 0.5011, 0.5604], ["Ga", 0.6685, 0.8437, 0.5676], ["Ga", 0.4955, 0.9961, 0.5683], ["Ga", 0.675, 0.3359, 0.568], ["Ga", 0.8293, 0.6638, 0.5667], ["Ga", 0.831, 0.1675, 0.5558], ["N", 0.1714, 0.6676, 0.5545], ["N", 0.3331, 0.0035, 0.5538], ["N", 0.168, 0.1672, 0.5548], ["N", 0.3292, 0.4975, 0.5553], ["N", 0.4982, 0.8325, 0.5542], ["N", 0.5029, 0.333, 0.5556], ["N", 0.6654, 0.6727, 0.5539], ["N", 0.8372, 0.0019, 0.5522], ["N", 0.6605, 0.1636, 0.5531], ["N", 0.8369, 0.5017, 0.5535], ["N", 0.998, 0.8332, 0.5544], ["N", 0.0013, 0.3361, 0.5535], ["Ga", 0.1678, 0.6653, 0.5142], ["Ga", 0.335, 0.0023, 0.514], ["Ga", 0.1673, 0.1669, 0.5153], ["Ga", 0.3311, 0.5, 0.5145], ["Ga", 0.4994, 0.8329, 0.515], ["Ga", 0.5, 0.3313, 0.5145], ["Ga", 0.6677, 0.6689, 0.5138], ["Ga", 0.8339, 0.9973, 0.5129], ["Ga", 0.6626, 0.1661, 0.5132], ["Ga", 0.834, 0.4999, 0.5145], ["Ga", 0.9985, 0.8335, 0.5139], ["Ga", 0.0035, 0.3368, 0.5134], ["N", 0.0, 0.5, 0.5015], ["N", 0.1667, 0.8333, 0.5015], ["N", 0.0, 0.0, 0.5015], ["N", 0.1667, 0.3333, 0.5015], ["N", 0.3333, 0.6667, 0.5015], ["N", 0.3333, 0.1667, 0.5015], ["N", 0.5, 0.5, 0.5015], ["N", 0.6667, 0.8333, 0.5015], ["N", 0.5, 0.0, 0.5015], ["N", 0.6667, 0.3333, 0.5015], ["N", 0.8333, 0.6667, 0.5015], ["N", 0.8333, 0.1667, 0.5015], ["Ga", 0.0, 0.5, 0.4619], ["Ga", 0.1667, 0.8333, 0.4619], ["Ga", 0.0, 0.0, 0.4619], ["Ga", 0.1667, 0.3333, 0.4619], ["Ga", 0.3333, 0.6667, 0.4619], ["Ga", 0.3333, 0.1667, 0.4619], ["Ga", 0.5, 0.5, 0.4619], ["Ga", 0.6667, 0.8333, 0.4619], ["Ga", 0.5, 0.0, 0.4619], ["Ga", 0.6667, 0.3333, 0.4619], ["Ga", 0.8333, 0.6667, 0.4619], ["Ga", 0.8333, 0.1667, 0.4619], ["N", 0.1667, 0.6667, 0.449], ["N", 0.3333, 1.0, 0.449], ["N", 0.1667, 0.1667, 0.449], ["N", 0.3333, 0.5, 0.449], ["N", 0.5, 0.8333, 0.449], ["N", 0.5, 0.3333, 0.449], ["N", 0.6667, 0.6667, 0.449], ["N", 0.8333, 1.0, 0.449], ["N", 0.6667, 0.1667, 0.449], ["N", 0.8333, 0.5, 0.449], ["N", 0.0, 0.8333, 0.449], ["N", 1.0, 0.3333, 0.449], ["Ga", 0.1667, 0.6667, 0.4095], ["Ga", 0.3333, 1.0, 0.4095], ["Ga", 0.1667, 0.1667, 0.4095], ["Ga", 0.3333, 0.5, 0.4095], ["Ga", 0.5, 0.8333, 0.4095], ["Ga", 0.5, 0.3333, 0.4095], ["Ga", 0.6667, 0.6667, 0.4095], ["Ga", 0.8333, 1.0, 0.4095], ["Ga", 0.6667, 0.1667, 0.4095], ["Ga", 0.8333, 0.5, 0.4095], ["Ga", 0.0, 0.8333, 0.4095], ["Ga", 1.0, 0.3333, 0.4095], ["N", 0.0, 0.5, 0.3965], ["N", 0.1667, 0.8333, 0.3965], ["N", 0.0, 0.0, 0.3965], ["N", 0.1667, 0.3333, 0.3965], ["N", 0.3333, 0.6667, 0.3965], ["N", 0.3333, 0.1667, 0.3965], ["N", 0.5, 0.5, 0.3965], ["N", 0.6667, 0.8333, 0.3965], ["N", 0.5, 0.0, 0.3965], ["N", 0.6667, 0.3333, 0.3965], ["N", 0.8333, 0.6667, 0.3965], ["N", 0.8333, 0.1667, 0.3965], ["Ga", 0.0, 0.5, 0.357], ["Ga", 0.1667, 0.8333, 0.357], ["Ga", 0.0, 0.0, 0.357], ["Ga", 0.1667, 0.3333, 0.357], ["Ga", 0.3333, 0.6667, 0.357], ["Ga", 0.3333, 0.1667, 0.357], ["Ga", 0.5, 0.5, 0.357], ["Ga", 0.6667, 0.8333, 0.357], ["Ga", 0.5, 0.0, 0.357], ["Ga", 0.6667, 0.3333, 0.357], ["Ga", 0.8333, 0.6667, 0.357], ["Ga", 0.8333, 0.1667, 0.357], ["N", 0.1667, 0.6667, 0.3441], ["N", 0.3333, 1.0, 0.3441], ["N", 0.1667, 0.1667, 0.3441], ["N", 0.3333, 0.5, 0.3441], ["N", 0.5, 0.8333, 0.3441], ["N", 0.5, 0.3333, 0.3441], ["N", 0.6667, 0.6667, 0.3441], ["N", 0.8333, 1.0, 0.3441], ["N", 0.6667, 0.1667, 0.3441], ["N", 0.8333, 0.5, 0.3441], ["N", 0.0, 0.8333, 0.3441], ["N", 1.0, 0.3333, 0.3441], ["H", 0.3333, 1.0, 0.3234], ["H", 0.1667, 0.1667, 0.3234], ["H", 0.3333, 0.5, 0.3234], ["H", 0.5, 0.8333, 0.3234], ["H", 0.6667, 0.6667, 0.3234], ["H", 0.6667, 0.1667, 0.3234], ["H", 0.8333, 0.5, 0.3234], ["H", 0.0, 0.8333, 0.3234], ["H", 1.0, 0.3333, 0.3234], ["Ga", 0.003, 0.4989, 0.9986], ["Ga", 0.1789, 0.8319, 0.9964], ["Ga", 0.0037, 0.9939, 0.9985], ["Ga", 0.1652, 0.3302, 0.0077], ["Ga", 0.3329, 0.6644, 0.007], ["Ga", 0.3344, 0.1708, 0.9978], ["Ga", 0.515, 0.4995, 0.9976], ["Ga", 0.6665, 0.8345, 0.998], ["Ga", 0.5036, 0.0032, 0.0081], ["Ga", 0.6667, 0.3214, 0.9956], ["Ga", 0.836, 0.6653, 0.0059], ["Ga", 0.8498, 0.165, 0.9984], ["N", 0.1673, 0.6649, 0.0135], ["N", 0.3353, 0.0038, 0.0127], ["N", 0.1662, 0.1636, 0.0136], ["N", 0.3406, 0.4986, 0.0111], ["N", 0.4997, 0.8316, 0.0139], ["N", 0.5055, 0.3305, 0.0119], ["N", 0.6704, 0.6712, 0.0131], ["N", 0.836, 0.9934, 0.0125], ["N", 0.6786, 0.1639, 0.0127], ["N", 0.831, 0.4932, 0.0113], ["N", 0.0097, 0.8284, 0.0124], ["N", 0.0026, 0.3366, 0.0147], ["Ga", 0.1642, 0.6669, 0.053], ["Ga", 0.3309, 0.0005, 0.0528], ["Ga", 0.1664, 0.1637, 0.0532], ["Ga", 0.3359, 0.4995, 0.0537], ["Ga", 0.5021, 0.8335, 0.0543], ["Ga", 0.5011, 0.3323, 0.0514], ["Ga", 0.6663, 0.6677, 0.0528], ["Ga", 0.8339, 0.9994, 0.0517], ["Ga", 0.671, 0.1696, 0.0528], ["Ga", 0.8323, 0.4972, 0.0522], ["Ga", 0.0025, 0.8342, 0.0525], ["Ga", 0.9981, 0.3335, 0.0537], ["N", 0.0, 0.5, 0.0654], ["N", 0.1667, 0.8333, 0.0654], ["N", 0.0, 0.0, 0.0654], ["N", 0.1667, 0.3333, 0.0654], ["N", 0.3333, 0.6667, 0.0654], ["N", 0.3333, 0.1667, 0.0654], ["N", 0.5, 0.5, 0.0654], ["N", 0.6667, 0.8333, 0.0654], ["N", 0.5, 0.0, 0.0654], ["N", 0.6667, 0.3333, 0.0654], ["N", 0.8333, 0.6667, 0.0654], ["N", 0.8333, 0.1667, 0.0654], ["Ga", 0.0, 0.5, 0.1049], ["Ga", 0.1667, 0.8333, 0.1049], ["Ga", 0.0, 0.0, 0.1049], ["Ga", 0.1667, 0.3333, 0.1049], ["Ga", 0.3333, 0.6667, 0.1049], ["Ga", 0.3333, 0.1667, 0.1049], ["Ga", 0.5, 0.5, 0.1049], ["Ga", 0.6667, 0.8333, 0.1049], ["Ga", 0.5, 0.0, 0.1049], ["Ga", 0.6667, 0.3333, 0.1049], ["Ga", 0.8333, 0.6667, 0.1049], ["Ga", 0.8333, 0.1667, 0.1049], ["N", 0.1667, 0.6667, 0.1179], ["N", 0.3333, 1.0, 0.1179], ["N", 0.1667, 0.1667, 0.1179], ["N", 0.3333, 0.5, 0.1179], ["N", 0.5, 0.8333, 0.1179], ["N", 0.5, 0.3333, 0.1179], ["N", 0.6667, 0.6667, 0.1179], ["N", 0.8333, 1.0, 0.1179], ["N", 0.6667, 0.1667, 0.1179], ["N", 0.8333, 0.5, 0.1179], ["N", 0.0, 0.8333, 0.1179], ["N", 1.0, 0.3333, 0.1179], ["Ga", 0.1667, 0.6667, 0.1574], ["Ga", 0.3333, 1.0, 0.1574], ["Ga", 0.1667, 0.1667, 0.1574], ["Ga", 0.3333, 0.5, 0.1574], ["Ga", 0.5, 0.8333, 0.1574], ["Ga", 0.5, 0.3333, 0.1574], ["Ga", 0.6667, 0.6667, 0.1574], ["Ga", 0.8333, 1.0, 0.1574], ["Ga", 0.6667, 0.1667, 0.1574], ["Ga", 0.8333, 0.5, 0.1574], ["Ga", 0.0, 0.8333, 0.1574], ["Ga", 1.0, 0.3333, 0.1574], ["N", 0.0, 0.5, 0.1704], ["N", 0.1667, 0.8333, 0.1704], ["N", 0.0, 0.0, 0.1704], ["N", 0.1667, 0.3333, 0.1704], ["N", 0.3333, 0.6667, 0.1704], ["N", 0.3333, 0.1667, 0.1704], ["N", 0.5, 0.5, 0.1704], ["N", 0.6667, 0.8333, 0.1704], ["N", 0.5, 0.0, 0.1704], ["N", 0.6667, 0.3333, 0.1704], ["N", 0.8333, 0.6667, 0.1704], ["N", 0.8333, 0.1667, 0.1704], ["Ga", 0.0, 0.5, 0.2099], ["Ga", 0.1667, 0.8333, 0.2099], ["Ga", 0.0, 0.0, 0.2099], ["Ga", 0.1667, 0.3333, 0.2099], ["Ga", 0.3333, 0.6667, 0.2099], ["Ga", 0.3333, 0.1667, 0.2099], ["Ga", 0.5, 0.5, 0.2099], ["Ga", 0.6667, 0.8333, 0.2099], ["Ga", 0.5, 0.0, 0.2099], ["Ga", 0.6667, 0.3333, 0.2099], ["Ga", 0.8333, 0.6667, 0.2099], ["Ga", 0.8333, 0.1667, 0.2099], ["N", 0.1667, 0.6667, 0.2228], ["N", 0.3333, 1.0, 0.2228], ["N", 0.1667, 0.1667, 0.2228], ["N", 0.3333, 0.5, 0.2228], ["N", 0.5, 0.8333, 0.2228], ["N", 0.5, 0.3333, 0.2228], ["N", 0.6667, 0.6667, 0.2228], ["N", 0.8333, 1.0, 0.2228], ["N", 0.6667, 0.1667, 0.2228], ["N", 0.8333, 0.5, 0.2228], ["N", 0.0, 0.8333, 0.2228], ["N", 1.0, 0.3333, 0.2228], ["H", 0.3333, 1.0, 0.2434], ["H", 0.1667, 0.1667, 0.2434], ["H", 0.3333, 0.5, 0.2434], ["H", 0.5, 0.8333, 0.2434], ["H", 0.6667, 0.6667, 0.2434], ["H", 0.6667, 0.1667, 0.2434], ["H", 0.8333, 0.5, 0.2434], ["H", 0.0, 0.8333, 0.2434], ["H", 1.0, 0.3333, 0.2434], ["Nd", 0.9209, 0.2559, 0.761], ["Ca", 0.9229, 0.6364, 0.7513], ["O", 0.9174, 0.4909, 0.9049], ["O", 0.6536, 0.2646, 0.9607], ["Nd", 0.0787, 0.1854, 0.8177], ["O", 0.697, 0.9017, 0.6027], ["Nd", 0.3718, 0.4414, 0.76], ["O", 0.3308, 0.9927, 0.7511], ["O", 0.6735, 0.3818, 0.6611], ["O", 0.9927, 0.194, 0.8592], ["Ca", 0.4202, 0.2976, 0.815], ["O", 0.6312, 0.8463, 0.9623], ["O", 0.4341, 0.8484, 0.6874], ["Nd", 0.5286, 0.6515, 0.8328], ["O", 0.3627, 0.9828, 0.8477], ["Nd", 0.5334, 0.6413, 0.9268], ["O", 0.0757, 0.7935, 0.7205], ["O", 0.6774, 0.0644, 0.77], ["O", 0.707, 0.327, 0.6038], ["Nd", 0.0952, 0.0023, 0.7551], ["Nd", 0.1884, 0.4901, 0.6359], ["O", 0.684, 0.8289, 0.8075], ["Nd", 0.969, 0.3904, 0.8683], ["Nd", 0.1061, 0.2625, 0.698], ["Ca", 0.1952, 0.5595, 0.8136], ["O", 0.309, 0.4527, 0.6761], ["O", 0.0156, 0.9703, 0.9631], ["Ca", 0.1523, 0.2538, 0.9405], ["O", 0.8705, 0.7996, 0.7626], ["O", 0.769, 0.7966, 0.9098], ["O", 0.6386, 0.7731, 0.66], ["O", 0.0631, 0.7432, 0.7922], ["Nd", 0.8636, 0.5264, 0.6321], ["Nd", 0.5253, 0.9817, 0.9337], ["O", 0.9924, 0.4533, 0.6619], ["O", 0.344, 0.1139, 0.6686], ["O", 0.7236, 0.2329, 0.8477], ["O", 0.0911, 0.0518, 0.7096], ["Ca", 0.2243, 0.337, 0.8836], ["O", 0.2377, 0.8335, 0.9619], ["O", 0.5415, 0.1868, 0.8023], ["O", 0.9995, 0.9509, 0.8408], ["O", 0.0191, 0.4999, 0.9629], ["O", 0.2182, 0.5512, 0.8586], ["Nd", 0.1448, 0.6255, 0.9254], ["Ca", 0.3481, 0.7892, 0.869], ["O", 0.6203, 0.431, 0.8965], ["Nd", 0.5276, 0.1749, 0.6332], ["O", 0.3605, 0.4202, 0.9207], ["Ca", 0.4911, 0.3171, 0.6918], ["Nd", 0.8671, 0.7514, 0.8154], ["Nd", 0.824, 0.3999, 0.6974], ["O", 0.1263, 0.3107, 0.6056], ["O", 0.4023, 0.7617, 0.9148], ["Nd", 0.1777, 0.9999, 0.8716], ["Nd", 0.7793, 0.3987, 0.8116], ["O", 0.634, 0.5105, 0.8099], ["Nd", 0.4892, 0.6723, 0.6952], ["Ca", 0.8448, 0.9742, 0.9408], ["O", 0.5798, 0.8707, 0.8581], ["Nd", 0.6028, 0.0101, 0.82], ["O", 0.4753, 0.99, 0.6042], ["Ca", 0.5215, 0.851, 0.6309], ["Ca", 0.8649, 0.3086, 0.9361], ["O", 0.6848, 0.0866, 0.6467], ["Nd", 0.6948, 0.858, 0.7609], ["Nd", 0.6857, 0.0349, 0.6914], ["O", 0.3285, 0.1574, 0.6067], ["O", 0.4898, 0.6554, 0.7429], ["Nd", 0.877, 0.1434, 0.6204], ["O", 0.1262, 0.8023, 0.8993], ["O", 0.8882, 0.23, 0.7119], ["O", 0.9815, 0.9993, 0.6046], ["O", 0.4414, 0.3129, 0.7356], ["O", 0.1149, 0.0976, 0.9067], ["O", 0.8085, 0.3959, 0.7597], ["Nd", 0.8055, 0.9548, 0.8747], ["O", 0.3363, 0.2434, 0.857], ["O", 0.3509, 0.661, 0.6071], ["Nd", 0.8914, 0.8066, 0.6974], ["O", 0.7327, 0.7201, 0.8553], ["O", 0.7334, 0.0696, 0.9139], ["O", 0.9576, 0.0799, 0.7777], ["O", 0.9935, 0.1362, 0.6558], ["Nd", 0.5354, 0.2271, 0.873], ["Nd", 0.2812, 0.9216, 0.7996], ["O", 0.5965, 0.1835, 0.707], ["O", 0.228, 0.1144, 0.795], ["O", 0.3148, 0.4371, 0.8072], ["O", 0.3875, 0.7864, 0.8114], ["O", 0.4286, 0.0971, 0.9111], ["O", 0.8956, 0.5633, 0.8448], ["O", 0.7993, 0.6448, 0.6024], ["O", 0.7271, 0.8763, 0.7135], ["O", 0.5684, 0.5245, 0.9629], ["O", 0.3108, 0.1852, 0.9623], ["Ca", 0.1878, 0.98, 0.9367], ["O", 0.7873, 0.5756, 0.7098], ["Nd", 0.2931, 0.9399, 0.705], ["Nd", 0.1452, 0.0533, 0.6404], ["Nd", 0.5576, 0.1971, 0.7541], ["O", 0.0767, 0.3744, 0.9117], ["O", 0.9243, 0.1827, 0.9649], ["O", 0.9864, 0.3571, 0.8063], ["Nd", 0.8322, 0.6279, 0.8876], ["Ca", 0.5018, 0.3239, 0.9368], ["Ca", 0.7966, 0.8037, 0.628], ["O", 0.0241, 0.5106, 0.6044], ["O", 0.1536, 0.3441, 0.7425], ["O", 0.9786, 0.8211, 0.6538]]}, "structure_after_r2scan": {"lattice_angstrom": [[9.567, 5.524, 0.0], [-9.567, 5.524, 0.0], [0.0, 0.0, 49.494]], "sites_fractional": [["Ga", 0.9941, 0.4897, 0.5689], ["Ga", 0.1664, 0.8339, 0.5614], ["Ga", 0.9999, 0.0064, 0.5693], ["Ga", 0.1666, 0.3295, 0.5702], ["Ga", 0.3336, 0.6673, 0.572], ["Ga", 0.3294, 0.1652, 0.5708], ["Ga", 0.4988, 0.501, 0.5613], ["Ga", 0.667, 0.8446, 0.5684], ["Ga", 0.4939, 0.9955, 0.5697], ["Ga", 0.6666, 0.3337, 0.5678], ["Ga", 0.8324, 0.6668, 0.5682], ["Ga", 0.8299, 0.1644, 0.5567], ["N", 0.1633, 0.6624, 0.556], ["N", 0.3322, 0.0023, 0.554], ["N", 0.1677, 0.167, 0.5547], ["N", 0.3302, 0.5002, 0.5552], ["N", 0.4947, 0.831, 0.5548], ["N", 0.498, 0.3322, 0.5546], ["N", 0.666, 0.6721, 0.5549], ["N", 0.835, 0.9993, 0.552], ["N", 0.6607, 0.1636, 0.5537], ["N", 0.8335, 0.5003, 0.5542], ["N", 0.999, 0.8368, 0.5549], ["N", 0.0019, 0.3311, 0.5531], ["Ga", 0.167, 0.6648, 0.5152], ["Ga", 0.3347, 0.0023, 0.5146], ["Ga", 0.1671, 0.1667, 0.5158], ["Ga", 0.3309, 0.5001, 0.5151], ["Ga", 0.4987, 0.8327, 0.5158], ["Ga", 0.499, 0.3314, 0.5147], ["Ga", 0.6678, 0.6689, 0.5147], ["Ga", 0.834, 0.9971, 0.5133], ["Ga", 0.6625, 0.1658, 0.5139], ["Ga", 0.8339, 0.5003, 0.5152], ["Ga", 0.9988, 0.8343, 0.5148], ["Ga", 0.0035, 0.3358, 0.5138], ["N", 0.0, 0.5, 0.5015], ["N", 0.1667, 0.8333, 0.5015], ["N", 0.0, 0.0, 0.5015], ["N", 0.1667, 0.3333, 0.5015], ["N", 0.3333, 0.6667, 0.5015], ["N", 0.3333, 0.1667, 0.5015], ["N", 0.5, 0.5, 0.5015], ["N", 0.6667, 0.8333, 0.5015], ["N", 0.5, 0.0, 0.5015], ["N", 0.6667, 0.3333, 0.5015], ["N", 0.8333, 0.6667, 0.5015], ["N", 0.8333, 0.1667, 0.5015], ["Ga", 0.0, 0.5, 0.4619], ["Ga", 0.1667, 0.8333, 0.4619], ["Ga", 0.0, 0.0, 0.4619], ["Ga", 0.1667, 0.3333, 0.4619], ["Ga", 0.3333, 0.6667, 0.4619], ["Ga", 0.3333, 0.1667, 0.4619], ["Ga", 0.5, 0.5, 0.4619], ["Ga", 0.6667, 0.8333, 0.4619], ["Ga", 0.5, 0.0, 0.4619], ["Ga", 0.6667, 0.3333, 0.4619], ["Ga", 0.8333, 0.6667, 0.4619], ["Ga", 0.8333, 0.1667, 0.4619], ["N", 0.1667, 0.6667, 0.449], ["N", 0.3333, 1.0, 0.449], ["N", 0.1667, 0.1667, 0.449], ["N", 0.3333, 0.5, 0.449], ["N", 0.5, 0.8333, 0.449], ["N", 0.5, 0.3333, 0.449], ["N", 0.6667, 0.6667, 0.449], ["N", 0.8333, 1.0, 0.449], ["N", 0.6667, 0.1667, 0.449], ["N", 0.8333, 0.5, 0.449], ["N", 0.0, 0.8333, 0.449], ["N", 1.0, 0.3333, 0.449], ["Ga", 0.1667, 0.6667, 0.4095], ["Ga", 0.3333, 1.0, 0.4095], ["Ga", 0.1667, 0.1667, 0.4095], ["Ga", 0.3333, 0.5, 0.4095], ["Ga", 0.5, 0.8333, 0.4095], ["Ga", 0.5, 0.3333, 0.4095], ["Ga", 0.6667, 0.6667, 0.4095], ["Ga", 0.8333, 1.0, 0.4095], ["Ga", 0.6667, 0.1667, 0.4095], ["Ga", 0.8333, 0.5, 0.4095], ["Ga", 0.0, 0.8333, 0.4095], ["Ga", 1.0, 0.3333, 0.4095], ["N", 0.0, 0.5, 0.3965], ["N", 0.1667, 0.8333, 0.3965], ["N", 0.0, 0.0, 0.3965], ["N", 0.1667, 0.3333, 0.3965], ["N", 0.3333, 0.6667, 0.3965], ["N", 0.3333, 0.1667, 0.3965], ["N", 0.5, 0.5, 0.3965], ["N", 0.6667, 0.8333, 0.3965], ["N", 0.5, 0.0, 0.3965], ["N", 0.6667, 0.3333, 0.3965], ["N", 0.8333, 0.6667, 0.3965], ["N", 0.8333, 0.1667, 0.3965], ["Ga", 0.0, 0.5, 0.357], ["Ga", 0.1667, 0.8333, 0.357], ["Ga", 0.0, 0.0, 0.357], ["Ga", 0.1667, 0.3333, 0.357], ["Ga", 0.3333, 0.6667, 0.357], ["Ga", 0.3333, 0.1667, 0.357], ["Ga", 0.5, 0.5, 0.357], ["Ga", 0.6667, 0.8333, 0.357], ["Ga", 0.5, 0.0, 0.357], ["Ga", 0.6667, 0.3333, 0.357], ["Ga", 0.8333, 0.6667, 0.357], ["Ga", 0.8333, 0.1667, 0.357], ["N", 0.1667, 0.6667, 0.3441], ["N", 0.3333, 1.0, 0.3441], ["N", 0.1667, 0.1667, 0.3441], ["N", 0.3333, 0.5, 0.3441], ["N", 0.5, 0.8333, 0.3441], ["N", 0.5, 0.3333, 0.3441], ["N", 0.6667, 0.6667, 0.3441], ["N", 0.8333, 1.0, 0.3441], ["N", 0.6667, 0.1667, 0.3441], ["N", 0.8333, 0.5, 0.3441], ["N", 0.0, 0.8333, 0.3441], ["N", 1.0, 0.3333, 0.3441], ["H", 0.3333, 1.0, 0.3234], ["H", 0.1667, 0.1667, 0.3234], ["H", 0.3333, 0.5, 0.3234], ["H", 0.5, 0.8333, 0.3234], ["H", 0.6667, 0.6667, 0.3234], ["H", 0.6667, 0.1667, 0.3234], ["H", 0.8333, 0.5, 0.3234], ["H", 0.0, 0.8333, 0.3234], ["H", 1.0, 0.3333, 0.3234], ["Ga", 0.0017, 0.5021, 0.9973], ["Ga", 0.1773, 0.834, 0.9963], ["Ga", 0.9992, 0.9903, 0.9984], ["Ga", 0.1587, 0.3266, 0.0048], ["Ga", 0.3309, 0.6658, 0.0054], ["Ga", 0.3315, 0.1737, 0.9968], ["Ga", 0.5125, 0.5022, 0.9969], ["Ga", 0.6656, 0.8377, 0.9969], ["Ga", 0.5019, 0.0034, 0.0056], ["Ga", 0.6641, 0.3225, 0.9951], ["Ga", 0.8368, 0.6705, 0.0038], ["Ga", 0.85, 0.1676, 0.9975], ["N", 0.1662, 0.6663, 0.0133], ["N", 0.3358, 0.0072, 0.0123], ["N", 0.1619, 0.1622, 0.0133], ["N", 0.3357, 0.4975, 0.0107], ["N", 0.4979, 0.8324, 0.0137], ["N", 0.5035, 0.333, 0.0115], ["N", 0.6702, 0.6739, 0.0126], ["N", 0.8343, 0.996, 0.0124], ["N", 0.6769, 0.1645, 0.0121], ["N", 0.8293, 0.4963, 0.0107], ["N", 0.0099, 0.8285, 0.0135], ["N", 0.001, 0.3396, 0.0142], ["Ga", 0.1642, 0.6669, 0.0524], ["Ga", 0.3315, 0.0011, 0.052], ["Ga", 0.1659, 0.1642, 0.0525], ["Ga", 0.3348, 0.4989, 0.0526], ["Ga", 0.5016, 0.8338, 0.0534], ["Ga", 0.5008, 0.3326, 0.0508], ["Ga", 0.6668, 0.6683, 0.052], ["Ga", 0.8336, 0.9996, 0.0513], ["Ga", 0.6704, 0.1688, 0.0519], ["Ga", 0.8321, 0.4981, 0.0512], ["Ga", 0.0021, 0.8336, 0.0524], ["Ga", 0.9986, 0.3341, 0.0529], ["N", 0.0, 0.5, 0.0654], ["N", 0.1667, 0.8333, 0.0654], ["N", 0.0, 0.0, 0.0654], ["N", 0.1667, 0.3333, 0.0654], ["N", 0.3333, 0.6667, 0.0654], ["N", 0.3333, 0.1667, 0.0654], ["N", 0.5, 0.5, 0.0654], ["N", 0.6667, 0.8333, 0.0654], ["N", 0.5, 0.0, 0.0654], ["N", 0.6667, 0.3333, 0.0654], ["N", 0.8333, 0.6667, 0.0654], ["N", 0.8333, 0.1667, 0.0654], ["Ga", 0.0, 0.5, 0.1049], ["Ga", 0.1667, 0.8333, 0.1049], ["Ga", 0.0, 0.0, 0.1049], ["Ga", 0.1667, 0.3333, 0.1049], ["Ga", 0.3333, 0.6667, 0.1049], ["Ga", 0.3333, 0.1667, 0.1049], ["Ga", 0.5, 0.5, 0.1049], ["Ga", 0.6667, 0.8333, 0.1049], ["Ga", 0.5, 0.0, 0.1049], ["Ga", 0.6667, 0.3333, 0.1049], ["Ga", 0.8333, 0.6667, 0.1049], ["Ga", 0.8333, 0.1667, 0.1049], ["N", 0.1667, 0.6667, 0.1179], ["N", 0.3333, 1.0, 0.1179], ["N", 0.1667, 0.1667, 0.1179], ["N", 0.3333, 0.5, 0.1179], ["N", 0.5, 0.8333, 0.1179], ["N", 0.5, 0.3333, 0.1179], ["N", 0.6667, 0.6667, 0.1179], ["N", 0.8333, 1.0, 0.1179], ["N", 0.6667, 0.1667, 0.1179], ["N", 0.8333, 0.5, 0.1179], ["N", 0.0, 0.8333, 0.1179], ["N", 1.0, 0.3333, 0.1179], ["Ga", 0.1667, 0.6667, 0.1574], ["Ga", 0.3333, 1.0, 0.1574], ["Ga", 0.1667, 0.1667, 0.1574], ["Ga", 0.3333, 0.5, 0.1574], ["Ga", 0.5, 0.8333, 0.1574], ["Ga", 0.5, 0.3333, 0.1574], ["Ga", 0.6667, 0.6667, 0.1574], ["Ga", 0.8333, 1.0, 0.1574], ["Ga", 0.6667, 0.1667, 0.1574], ["Ga", 0.8333, 0.5, 0.1574], ["Ga", 0.0, 0.8333, 0.1574], ["Ga", 1.0, 0.3333, 0.1574], ["N", 0.0, 0.5, 0.1704], ["N", 0.1667, 0.8333, 0.1704], ["N", 0.0, 0.0, 0.1704], ["N", 0.1667, 0.3333, 0.1704], ["N", 0.3333, 0.6667, 0.1704], ["N", 0.3333, 0.1667, 0.1704], ["N", 0.5, 0.5, 0.1704], ["N", 0.6667, 0.8333, 0.1704], ["N", 0.5, 0.0, 0.1704], ["N", 0.6667, 0.3333, 0.1704], ["N", 0.8333, 0.6667, 0.1704], ["N", 0.8333, 0.1667, 0.1704], ["Ga", 0.0, 0.5, 0.2099], ["Ga", 0.1667, 0.8333, 0.2099], ["Ga", 0.0, 0.0, 0.2099], ["Ga", 0.1667, 0.3333, 0.2099], ["Ga", 0.3333, 0.6667, 0.2099], ["Ga", 0.3333, 0.1667, 0.2099], ["Ga", 0.5, 0.5, 0.2099], ["Ga", 0.6667, 0.8333, 0.2099], ["Ga", 0.5, 0.0, 0.2099], ["Ga", 0.6667, 0.3333, 0.2099], ["Ga", 0.8333, 0.6667, 0.2099], ["Ga", 0.8333, 0.1667, 0.2099], ["N", 0.1667, 0.6667, 0.2228], ["N", 0.3333, 1.0, 0.2228], ["N", 0.1667, 0.1667, 0.2228], ["N", 0.3333, 0.5, 0.2228], ["N", 0.5, 0.8333, 0.2228], ["N", 0.5, 0.3333, 0.2228], ["N", 0.6667, 0.6667, 0.2228], ["N", 0.8333, 1.0, 0.2228], ["N", 0.6667, 0.1667, 0.2228], ["N", 0.8333, 0.5, 0.2228], ["N", 0.0, 0.8333, 0.2228], ["N", 1.0, 0.3333, 0.2228], ["H", 0.3333, 1.0, 0.2434], ["H", 0.1667, 0.1667, 0.2434], ["H", 0.3333, 0.5, 0.2434], ["H", 0.5, 0.8333, 0.2434], ["H", 0.6667, 0.6667, 0.2434], ["H", 0.6667, 0.1667, 0.2434], ["H", 0.8333, 0.5, 0.2434], ["H", 0.0, 0.8333, 0.2434], ["H", 1.0, 0.3333, 0.2434], ["Nd", 0.9198, 0.2887, 0.7628], ["Ca", 0.9307, 0.6709, 0.7505], ["O", 0.911, 0.504, 0.9031], ["O", 0.6446, 0.2628, 0.9603], ["Nd", 0.0684, 0.2003, 0.8175], ["O", 0.6951, 0.911, 0.6025], ["Nd", 0.373, 0.4788, 0.7601], ["O", 0.3365, 0.032, 0.7526], ["O", 0.6638, 0.3826, 0.6609], ["O", 0.9846, 0.2124, 0.8596], ["Ca", 0.4157, 0.3301, 0.8159], ["O", 0.6274, 0.8593, 0.962], ["O", 0.4415, 0.8861, 0.6876], ["Nd", 0.5322, 0.6871, 0.83], ["O", 0.3388, 0.0036, 0.8496], ["Nd", 0.5305, 0.6612, 0.9267], ["O", 0.0904, 0.8394, 0.7216], ["O", 0.6814, 0.0987, 0.7697], ["O", 0.6681, 0.3267, 0.6038], ["Nd", 0.0978, 0.0247, 0.7567], ["Nd", 0.1742, 0.4831, 0.6394], ["O", 0.6877, 0.8583, 0.8049], ["Nd", 0.9573, 0.404, 0.8656], ["Nd", 0.1038, 0.2982, 0.7025], ["Ca", 0.1937, 0.5844, 0.8131], ["O", 0.298, 0.4837, 0.6781], ["O", 0.9838, 0.9268, 0.9648], ["Ca", 0.1522, 0.2792, 0.9364], ["O", 0.87, 0.8353, 0.7536], ["O", 0.7527, 0.797, 0.909], ["O", 0.6234, 0.7668, 0.6583], ["O", 0.0624, 0.8122, 0.7893], ["Nd", 0.8378, 0.503, 0.6304], ["Nd", 0.5237, 0.9934, 0.9315], ["O", 0.9859, 0.4874, 0.6615], ["O", 0.3427, 0.1404, 0.6685], ["O", 0.7154, 0.2534, 0.8469], ["O", 0.0926, 0.0948, 0.712], ["Ca", 0.2323, 0.3869, 0.8798], ["O", 0.24, 0.841, 0.9621], ["O", 0.5282, 0.2035, 0.8035], ["O", 0.9908, 0.9742, 0.8411], ["O", 0.018, 0.5103, 0.9616], ["O", 0.2084, 0.5716, 0.8579], ["Nd", 0.1341, 0.6391, 0.9225], ["Ca", 0.3467, 0.8161, 0.8666], ["O", 0.6137, 0.4363, 0.8944], ["Nd", 0.5115, 0.1713, 0.635], ["O", 0.3596, 0.4381, 0.9183], ["Ca", 0.4864, 0.3414, 0.6925], ["Nd", 0.862, 0.773, 0.8157], ["Nd", 0.8202, 0.4245, 0.6968], ["O", 0.1514, 0.3217, 0.6063], ["O", 0.3949, 0.7704, 0.9143], ["Nd", 0.1591, 0.0208, 0.8727], ["Nd", 0.7657, 0.4175, 0.8114], ["O", 0.6343, 0.5386, 0.8092], ["Nd", 0.4883, 0.7084, 0.6959], ["Ca", 0.8547, 0.9817, 0.9382], ["O", 0.5817, 0.9006, 0.8564], ["Nd", 0.6091, 0.0356, 0.8173], ["O", 0.4637, 0.9888, 0.6051], ["Ca", 0.5188, 0.8549, 0.6317], ["Ca", 0.8641, 0.3197, 0.9336], ["O", 0.6887, 0.1048, 0.6462], ["Nd", 0.704, 0.8962, 0.7587], ["Nd", 0.6837, 0.0721, 0.6923], ["O", 0.3272, 0.1622, 0.607], ["O", 0.4985, 0.6919, 0.7429], ["Nd", 0.8822, 0.1713, 0.6204], ["O", 0.1145, 0.8194, 0.8998], ["O", 0.8846, 0.2623, 0.7134], ["O", 0.9801, 0.0241, 0.6052], ["O", 0.4488, 0.3529, 0.7368], ["O", 0.0775, 0.0866, 0.9106], ["O", 0.8061, 0.4252, 0.7628], ["Nd", 0.7983, 0.9695, 0.874], ["O", 0.3218, 0.2588, 0.8577], ["O", 0.3315, 0.6582, 0.6084], ["Nd", 0.9027, 0.8495, 0.7008], ["O", 0.7259, 0.7405, 0.8546], ["O", 0.7351, 0.0787, 0.9137], ["O", 0.9537, 0.1071, 0.7775], ["O", 0.0262, 0.2239, 0.6546], ["Nd", 0.5174, 0.2299, 0.8709], ["Nd", 0.2857, 0.9675, 0.802], ["O", 0.5841, 0.2047, 0.7086], ["O", 0.2291, 0.1515, 0.7958], ["O", 0.3257, 0.4782, 0.807], ["O", 0.3852, 0.822, 0.8131], ["O", 0.428, 0.11, 0.9104], ["O", 0.8904, 0.5927, 0.842], ["O", 0.8297, 0.6696, 0.6043], ["O", 0.7205, 0.9079, 0.7104], ["O", 0.5577, 0.5327, 0.962], ["O", 0.2981, 0.1927, 0.962], ["Ca", 0.1721, 0.9788, 0.937], ["O", 0.8134, 0.6117, 0.7088], ["Nd", 0.3058, 0.9796, 0.7068], ["Nd", 0.151, 0.1083, 0.6415], ["Nd", 0.5562, 0.2301, 0.7553], ["O", 0.0771, 0.3981, 0.9098], ["O", 0.9395, 0.1942, 0.965], ["O", 0.9821, 0.3795, 0.808], ["Nd", 0.8159, 0.635, 0.8856], ["Ca", 0.4943, 0.3338, 0.9342], ["Ca", 0.8031, 0.8217, 0.63], ["O", 0.9726, 0.4369, 0.6044], ["O", 0.1539, 0.3974, 0.7447], ["O", 0.9883, 0.8998, 0.6571]]}, "definitions": "The barrier for holes is the channel's valence edge less the insulator's, and that for electrons is the insulator's conduction edge less the channel's. By our own rule, the glass's valence edge passes over one filled level for every 20 anions, which in oxides usually puts it 0.2 to 0.7 eV under the highest, and with nitrogen can put it further. Its conduction edge passes over up to as many empty levels that are spread over fewer than ten atoms.", "run_times": ["r²SCAN and HSE06 on the channel's crystal in our DFT code (4 atoms): 11 s on 16 vCPUs (Intel Xeon).", "melt, quench and vibrations of the glass with PET-MAD, 6 runs (94 atoms): 1,432 to 1,549 s each on 4 vCPUs (AMD EPYC).", "r²SCAN relaxation of the glass in our DFT code, 6 runs (94 atoms): 232 to 906 s each on 16 vCPUs (AMD EPYC, Intel Xeon).", "levels of the glass in our DFT code, once with HSE06 and twice with dielectric-dependent PBE0, 6 runs (94 atoms): 239 to 654 s each on 16 vCPUs (AMD EPYC, Intel Xeon).", "melt and quench of the insulator on the channel with PET-MAD, 10 runs (278 atoms): 855 to 1,534 s each on 16 vCPUs (AMD EPYC, Intel Xeon).", "r²SCAN relaxation of the stack in our DFT code, 10 runs (368 atoms): 511 to 2,092 s each on 16 vCPUs (AMD EPYC, Intel Xeon)."]}